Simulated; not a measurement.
{"title": "the first reaction of NF₃ near the Si–N back bond of (*N)₃SiF, on amorphous Si₃N₄ with 4.3 F and 4.3 NH per nm², at site 1", "sort": "an etchant's first reaction at a bond", "process": "chemical etching, by neutral molecules or atoms in a vacuum, with no ions, light or solvent", "equation": "the surface + NF₃(g) → F (on a further Si69) + NF₂ (near the surface, with no covalent bond to it), with the surface's N50–Si69 parted", "notation": "A star marks an atom that is bound to the rest of the solid, a dot a dangling bond, and (g) one molecule or atom in the gas.", "surface": "amorphous Si₃N₄ with 4.3 F and 4.3 NH per nm². The values are those of this slab's site 1 alone, and a glass's other sites can differ widely, even with the same formula.", "molecules": ["NF₃, nitrogen trifluoride"], "method": {"slab": "The slab was cut from a glass that learned NEP potentials quenched from the melt, and that r²SCAN+rVV10 relaxed to zero stress. Its lower part is held, and the cut bonds there are capped with H. The learned PET-MAD-S 1.6 annealed both the glass and the slab's top, and r²SCAN+rVV10 then chose among several forms. For this record DFT relaxed all but the 39 held atoms of the slab's 95 (Si₃₁N₄₁H₁₈F₅), in a periodic cell of 10.73 by 10.87 Å at 87° (1.16 nm²) that is 25 Å high. The cell's sides and the held atoms' places were set beforehand, with our DFT code, another plane-wave PAW code.", "dft": "Plane-wave PAW DFT in VASP 6.6.1, with a cutoff of 500 eV, the Γ point alone, Gaussian smearing of 0.01 eV and a dipole correction. Each gas is one molecule in a box, at the same cutoff. The PAW datasets are VASP's F_GW_new, H_GW, N_GW_new and Si, whose projectors are applied in real space on slabs. Structures were converged on r²SCAN+rVV10's own forces, to 0.03 eV/Å unless a doubt says otherwise, by our optimiser, in which a learned potential only chooses the next point. Each energy is then a single point from a fresh start, with its total moment held at a whole number. Where a closed shell on a slab had orbitals that polarise easily, or a narrow gap, a start with opposed moments was tried too, and a triplet if that won, if the gap was narrow or, in r²SCAN+rVV10, if one atom had filled and empty levels close together. A molecule with a small gap was tried at other total moments. Other methods began from r²SCAN+rVV10's moments, and on a slab kept an open shell's total. The lowest state is given, and that search can miss a lower one. The values in HSE06-D3(BJ), rev-vdW-DF2 and RPBE are such single points on r²SCAN+rVV10's structures, and not those methods' own minima or saddles. RPBE has no dispersion term, so can put a state that dispersion binds, as it does a large adsorbed molecule, far too high. Short launches in RPBE start each run, seed its spins, and print the charges of r²SCAN+rVV10's orbitals, which they then hold still. Their energies and forces, of which VASP can warn, aren't used. HSE06's exact exchange is on VASP's coarser grid (PRECFOCK = Fast), which by an estimate puts about 1% of such cases off by 0.02 to 0.05 eV, or over 10% of a small value.", "search": "Paths were searched with the potential PET-MAD (PET-MAD-S 1.6, learned from r²SCAN without spin), with D3(BJ) added. From 7 choices of reacting atoms it relaxed 139 poses with the bonds half made, tried to climb from 19 of them to saddles, and drove the bonds from 10 other starts, and found 29 paths, repeats included. The choices were of these sorts: end on; side on. 5 of the lowest paths were then tried in DFT. The record gives one that runs downhill from the gas if there is one, and otherwise the lowest, preferring those without side reactions. Each saddle has a negative curvature in DFT, and was followed down on both sides. A lower path, or another reaction altogether, may exist. Any barrier between the gas and the path's start wasn't searched for in DFT. Beside those counts, a second search from 40 new starts, with another learned potential, offered DFT two further paths. Paths that begin after some other reaction were refused.", "clusters": "A value “on a cluster” is the slab's in HSE06-D3(BJ), plus the named method's less HSE06-D3(BJ)'s on H15F3N8Si6, which is cut from each structure around the reacting atoms, with H on its 14 cut bonds. A gas is its own cluster. Those runs are PySCF's, all-electron and scalar-relativistic (X2C), with density fitting and no counterpoise correction. The functionals are in x2c-TZVPPall with added diffuse functions, and the VV10 and rVV10 terms are evaluated on densities that were converged without them. Whatever the cluster leaves out, such as most of a molecule's binding by dispersion, stays the hybrid's. As a test of the cut, the change from r²SCAN+rVV10 to HSE06-D3(BJ) in the barrier differs by 0.03 eV between cluster and slab, or 6% of that value. In six steps of deposition, ωB97M-V's values on a cluster lay a mean 0.07 eV (6%) from its values on the whole slab in our DFT code, mostly binding more, and 0.19 eV (25%) for one adsorption.", "zero_point_terms": "They are harmonic, from the vibrations of 8 atoms at and around the reacting bonds, with all the others held. DFT's are from central differences of 0.03 Å, which soften the turning of an X–H, so that a free H₂'s or HF's reads up to about 200i cm⁻¹. "}, "known_errors": ["Where 17 saddles from the same search were set against experiments, mostly for small molecules on silicon and metals, r²SCAN+rVV10's energy from the gas was off by 0.38 eV on average (70% of their mean size), and too low in 16. Against seven measured activation energies of eliminations from silanes, halodisilanes and germanes in the gas, r²SCAN+rVV10 with zero-point terms was off by 0.18 eV on average (8%), and missed our mark on the changes between like reactions (0.28 eV off, or about 100% of their mean size). On those molecules ωB97M-V (7%) and CCSD(T) (5%) met our marks. The highest step of one atom's removal didn't predict the measured activation energies of eight whole etches of Si and SiO₂, and missed our mark. Three of those, all by halogens or their atoms, had a stage for which no path to a stable product was found, and the other five were off by 0.8 eV on average (about 80%). These checks, and any counts of repeated searches, are from calculations in our DFT code, another code. The quickest 26 of 28 steps that were searched afresh in both codes had the same sort of outcome, though in one a search found only a part of the path. Their r²SCAN+rVV10 barriers and other energies differed by a mean 0.018 eV (under 2%), and by at most 0.05 eV but for two reaction energies (0.13 and 0.28 eV), whose searches probably found different products. The other 2 weren't compared.", "In a random 44 steps with a whole barrier, a harder search from another seed moved that by a mean 0.04 eV (3%), and lowered no highest saddle by over 0.05 eV, but in two it found only a barrier 0.3 or 0.5 eV (5 or 48%) higher. Of eight with a partial or stray path, it lowered one by 1.05 eV (75% of those barriers' mean). Of 11 with no barrier, it gave a saddle in one. ", "Energies are electronic ones, extrapolated to no smearing, with no zero-point, thermal or entropy terms and no spin–orbit coupling. They hold for this slab and coverage, and the slab's size wasn't varied for this case.", "Only this bond was searched, so the etchant may react more easily at another. "], "doubts": ["This is one patch of 1.2 nm² of one glass, whose sites differ from each other and from other patches'. Its top has tetrahedra that share an edge, which may be unusually reactive.", "Some of these results are doubtful; see the notes after them."], "reacting_bonds": {"mechanism_searched": "A search for the cleavage of just this bond found no path from the whole etchant and surface. So this one asked only for one N–F bond's parting beside it, and the equation tells what followed.", "how_the_search_began": "end on", "bonds_to_break": ["F97–N96"], "pairs_that_the_search_drew_together": ["N70–F97"]}, "outcome": "One saddle was found on the path.", "values": [{"quantity": "barrier", "definition": "The energy of the saddle less that of the path's start.", "eV": {"r²SCAN+rVV10": 0.56, "HSE06-D3(BJ)": 1.01, "rev-vdW-DF2": 0.42, "RPBE": 0.57, "ωB97M-V on a cluster": 1.06}, "agreement": "The slab's 3 methods with dispersion span 0.59 eV, or 105% of r²SCAN+rVV10's value.", "zero_point_term_to_add_eV": {"r²SCAN+rVV10": -0.05}}, {"quantity": "saddle's energy from the gas", "definition": "The energy of the saddle less that of the reactants apart. It's negative where the saddle lies below the gas's level.", "eV": {"r²SCAN+rVV10": 0.26, "HSE06-D3(BJ)": 0.81, "rev-vdW-DF2": 0.18, "RPBE": 0.75, "ωB97M-V on a cluster": 0.84}, "agreement": "The slab's 3 methods with dispersion agree on the sign, and span 0.63 eV, or 242% of r²SCAN+rVV10's value. RPBE, without dispersion, has the same sign as r²SCAN+rVV10.", "zero_point_term_to_add_eV": {"r²SCAN+rVV10": -0.03}}, {"quantity": "reverse barrier", "definition": "The energy of the saddle less that of the path's end.", "eV": {"r²SCAN+rVV10": 1.6, "HSE06-D3(BJ)": 1.75, "rev-vdW-DF2": 1.2, "RPBE": 1.46, "ωB97M-V on a cluster": null}, "agreement": "The slab's 3 methods with dispersion span 0.55 eV, or 34% of r²SCAN+rVV10's value.", "zero_point_term_to_add_eV": {"r²SCAN+rVV10": 0.0}}, {"quantity": "largest rise", "definition": "Each method's own largest rise from one state to a later one, between the reactants and the products, among the states that it calculated. In r²SCAN+rVV10 it's from the path's start to the saddle.", "eV": {"r²SCAN+rVV10": 0.56, "HSE06-D3(BJ)": 1.01, "rev-vdW-DF2": 0.42, "RPBE": 0.75, "ωB97M-V on a cluster": 1.06}, "agreement": "The slab's 3 methods with dispersion span 0.59 eV, or 105% of r²SCAN+rVV10's value.", "zero_point_term_to_add_eV": {"r²SCAN+rVV10": -0.05}}, {"quantity": "adsorption energy", "definition": "The energy of the path's start less that of the reactants apart. It's negative where the gas binds, before it reacts. Only places near the reacting sites were searched.", "eV": {"r²SCAN+rVV10": -0.3, "HSE06-D3(BJ)": -0.2, "rev-vdW-DF2": -0.24, "RPBE": 0.18, "ωB97M-V on a cluster": -0.22}, "agreement": "The slab's 3 methods with dispersion agree on the sign, and span 0.10 eV, or 33% of r²SCAN+rVV10's value. RPBE, without dispersion, has the opposite sign to r²SCAN+rVV10.", "zero_point_term_to_add_eV": {"r²SCAN+rVV10": 0.02}}, {"quantity": "reaction energy", "definition": "The energy of the path's end less that of the reactants apart. It's negative where the step releases energy. The product is the minimum in which this path ends, and may not be the lowest.", "eV": {"r²SCAN+rVV10": -1.33, "HSE06-D3(BJ)": -0.94, "rev-vdW-DF2": -1.01, "RPBE": -0.71, "ωB97M-V on a cluster": null}, "agreement": "The slab's 3 methods with dispersion agree on the sign, and span 0.39 eV, or 29% of r²SCAN+rVV10's value. RPBE, without dispersion, has the same sign as r²SCAN+rVV10.", "zero_point_term_to_add_eV": {"r²SCAN+rVV10": -0.03}}], "rate_constants": {"about": "log₁₀ of rates in s⁻¹ over one saddle at one site, by harmonic transition-state theory. Each takes its method's energies, and r²SCAN+rVV10's quantum vibrations of the atoms that the zero-point terms cover, with those under 50 cm⁻¹ raised to that. The spread is that of the methods with dispersion. It isn't the whole error, since tunnelling, other paths, anharmonic motion and the other atoms' entropy are left out. None is given where a barrier is too low for the theory, or from a molecule that the method binds by under 3kT. They haven't been checked against measurements, and aren't rates of growth or etching.", "tables": [{"of": "From the gas over the saddle. It's for a free site and an ideal gas at 1 Torr, and holds while adsorbed molecules mostly desorb again. None is given where they would mostly fill the site.", "rates": [{"celsius": 25, "log10_per_second": {"r²SCAN+rVV10": -2.7, "HSE06-D3(BJ)": -12.0, "rev-vdW-DF2": -1.4, "RPBE": -10.9, "ωB97M-V on a cluster": -12.5}, "spread_in_decades": 11.1}, {"celsius": 250, "log10_per_second": {"r²SCAN+rVV10": -0.5, "HSE06-D3(BJ)": -5.8, "rev-vdW-DF2": 0.3, "RPBE": -5.2, "ωB97M-V on a cluster": -6.0}, "spread_in_decades": 6.3}, {"celsius": 600, "log10_per_second": {"r²SCAN+rVV10": 0.9, "HSE06-D3(BJ)": -2.3, "rev-vdW-DF2": 1.4, "RPBE": -1.9, "ωB97M-V on a cluster": -2.4}, "spread_in_decades": 3.8}]}, {"of": "From the path's start over the saddle. The molecule can desorb instead, so this doesn't rank gases by how readily they react.", "rates": [{"celsius": 25, "log10_per_second": {"r²SCAN+rVV10": 3.3, "HSE06-D3(BJ)": -4.2, "rev-vdW-DF2": 5.7, "RPBE": null, "ωB97M-V on a cluster": -5.1}, "spread_in_decades": 10.8}, {"celsius": 250, "log10_per_second": {"r²SCAN+rVV10": 7.3, "HSE06-D3(BJ)": 2.9, "rev-vdW-DF2": 8.6, "RPBE": null, "ωB97M-V on a cluster": 2.4}, "spread_in_decades": 6.2}, {"celsius": 600, "log10_per_second": {"r²SCAN+rVV10": 9.4, "HSE06-D3(BJ)": null, "rev-vdW-DF2": null, "RPBE": null, "ωB97M-V on a cluster": null}}]}, {"of": "Backwards from the path's end over the saddle. ", "rates": [{"celsius": 25, "log10_per_second": {"r²SCAN+rVV10": -15.2, "HSE06-D3(BJ)": -17.8, "rev-vdW-DF2": -8.4, "RPBE": -12.8}, "spread_in_decades": 9.4}, {"celsius": 250, "log10_per_second": {"r²SCAN+rVV10": -3.6, "HSE06-D3(BJ)": -5.1, "rev-vdW-DF2": 0.3, "RPBE": -2.2}, "spread_in_decades": 5.4}, {"celsius": 600, "log10_per_second": {"r²SCAN+rVV10": 2.6, "HSE06-D3(BJ)": 1.6, "rev-vdW-DF2": 4.9, "RPBE": 3.4}, "spread_in_decades": 3.3}]}]}, "notes": ["ωB97M-V on a cluster gave no energy for the path's end. A closed shell or a doublet on the cluster can't stand for the slab's spin."], "states": {"about": "All of these are r²SCAN+rVV10's, unless a key names another method. An atom's number is its place in the cell, and a bonded neighbour is any atom within about 1.3 times the sum of the covalent radii, which at a saddle can be a mere contact. Energies count from the surface before the step, with any arriving gas far away. An imaginary wavenumber is from DFT's curvature along a direction that the optimiser's model gave, so its size is roughly a lower limit. An atom's moment is that within its Voronoi cell. A slab's gap and edges are those of the whole thin slab at its k-points, surface states and underside included, so they aren't the material's own. Where a molecule has no bound empty level, its LUMO is a state of its box. The dipole is the whole cell's, and is positive where its positive end is on top. Bader's charges are from VASP's smooth valence density, in basins that critic2 found, and in tests lay up to 0.23 e from those of our DFT code (about 6% of Si's, and 10% of H's). ", "in_order": [{"state": "the surface before the step", "is": "a minimum", "bonded_neighbours_Å": {"N70": "Si69 1.74, Si71 1.77, Si60 1.79"}, "bader_charges_e": {"N70": -2.29}, "gap_eV": {"r²SCAN+rVV10": 4.04, "HSE06-D3(BJ)": 4.97}, "band_edges_from_the_vacuum_eV": {"r²SCAN+rVV10": {"highest_filled": -6.24, "lowest_empty": -2.2}, "HSE06-D3(BJ)": {"highest_filled": -6.93, "lowest_empty": -1.96}}, "dipole_e_Å": -0.63}, {"state": "the arriving gas", "is": "a molecule of NF₃", "lengths_Å": {"F97–N96": 1.38}, "bonded_neighbours_Å": {"N96": "F99 1.38, F98 1.38, F97 1.38", "F97": "N96 1.38"}, "bader_charges_e": {"N96": 0.9, "F97": -0.3}, "homo_lumo_gap_eV": {"r²SCAN+rVV10": 8.01, "HSE06-D3(BJ)": 9.67}}, {"state": "the path's start", "is": "a minimum", "energy_eV": -0.3, "lengths_Å": {"F97–N96": 1.4, "N70–F97": 3.63}, "bonded_neighbours_Å": {"N70": "Si69 1.74, Si71 1.77, Si60 1.79", "N96": "F98 1.37, F99 1.39, F97 1.40", "F97": "N96 1.40"}, "bader_charges_e": {"N70": -2.29, "N96": 0.9, "F97": -0.32, "sum over the atoms from the gas": -0.02}, "gap_eV": {"r²SCAN+rVV10": 4.05, "HSE06-D3(BJ)": 4.98}, "dipole_e_Å": -0.61}, {"state": "the saddle", "is": "a saddle", "energy_eV": 0.26, "lengths_Å": {"F97–N96": 1.75, "N70–F97": 2.48}, "imaginary_wavenumber_per_cm": 541, "bonded_neighbours_Å": {"N70": "Si69 1.76, Si71 1.76, Si60 1.79", "N96": "F98 1.34, F99 1.34", "F97": "Si69 2.06"}, "bader_charges_e": {"N70": -2.19, "N96": 0.84, "F97": -0.51, "sum over the atoms from the gas": -0.23}, "moments_muB": {"cell": 0.0, "N96": -0.18}, "gap_eV": {"r²SCAN+rVV10": 0.33, "HSE06-D3(BJ)": 0.99}, "dipole_e_Å": -0.48, "other_bonds_since_the_reactants": "Si69–F97 formed"}, {"state": "the path's end", "is": "a minimum", "energy_eV": -1.33, "lengths_Å": {"F97–N96": 3.05, "N70–F97": 2.69}, "bonded_neighbours_Å": {"N70": "Si71 1.76, Si69 1.76, Si60 1.78", "N96": "F98 1.35, F99 1.37", "F97": "Si69 1.60"}, "bader_charges_e": {"N70": -2.28, "N96": 0.65, "F97": -0.85, "sum over the atoms from the gas": -0.86}, "moments_muB": {"cell": 0.0, "N96": -0.8, "N50": 0.64, "N37": 0.24, "F98": -0.11}, "gap_eV": {"r²SCAN+rVV10": 1.46, "HSE06-D3(BJ)": 2.43}, "dipole_e_Å": -0.7, "other_bonds_since_the_reactants": "Si69–F97 formed, and N50–Si69 parted"}]}, "structures": {"about": "Positions in Å of the reacting groups and the atoms that hold them, with the vacuum along +z. The minima and saddles are r²SCAN+rVV10's. The slab is periodic in its plane, so two bonded atoms may be printed a cell apart.", "the path's start": "Si60 4.37 10.71 12.26; Si69 2.13 9.36 12.86; N70 2.93 10.84 13.31; Si71 1.87 12.25 13.21; N96 3.32 6.71 15.09; F97 3.95 7.95 15.26; F98 3.45 6.17 16.34; F99 4.28 6.02 14.38", "the saddle": "Si60 4.37 10.71 12.26; Si69 2.16 9.30 13.03; N70 2.92 10.87 13.29; Si71 1.85 12.27 13.20; N96 3.21 7.18 15.17; F97 3.30 8.86 14.68; F98 3.44 7.35 16.47; F99 4.39 6.75 14.70", "the path's end": "Si60 4.32 10.68 12.26; Si69 2.50 9.05 13.52; N70 2.90 10.76 13.32; Si71 1.85 12.16 13.21; N96 4.25 5.73 15.48; F97 3.30 8.55 14.80; F98 5.15 6.56 16.04; F99 4.59 5.77 14.15"}, "notes_on_the_results": {"doubts": ["By the path's end, N50–Si69 parted too. The search didn't ask for that, and the energies include it."]}, "run_times": ["search for the lowest product with the learned potential PET-MAD and D3(BJ), 2 runs (99 atoms): 371 to 568 s each on 16 vCPUs (AMD EPYC, Intel Xeon).", "search for the step's paths with the learned potential PET-MAD and D3(BJ), 2 runs (99 atoms): 3,317 to 9,474 s each on 16 vCPUs (AMD EPYC).", "starts for a second search with the learned potential PET-MAD and D3(BJ), 2 runs (99 atoms): 253 to 405 s each on 8 vCPUs (AMD EPYC).", "searches for saddles and their ends with a learned potential, and not DFT, 2 runs (99 atoms): 35 to 150 s each on one shared H100.", "single points on a second search's paths with the learned potential PET-MAD and D3(BJ) (99 atoms): 67 s on 4 vCPUs (Intel Xeon).", "single points of a molecule or a capped cluster in HSE06-D3(BJ), ωB97M-V, r²SCAN+rVV10, in a triple-zeta basis, in PySCF, 3 runs (28 to 32 atoms): 243 to 545 s each on 16 vCPUs (Intel Xeon).", "single points of a molecule or a capped cluster in HSE06-D3(BJ), ωB97M-V, r²SCAN+rVV10, in a triple-zeta basis, in PySCF (4 atoms): 16 s on 8 vCPUs (Intel Xeon).", "search for open lines to the bond with the learned potential PET-MAD and D3(BJ) (99 atoms): 895 s on 16 vCPUs (AMD EPYC).", "search for an intact product with the learned potential PET-MAD and D3(BJ) (99 atoms): 583 s on 16 vCPUs (AMD EPYC)."]}